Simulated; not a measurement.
{"formula": "Ba4BiSe2", "space_group": "I4_1/amd", "property": "relaxed structure and formation energy", "method": {"name": "r²SCAN+rVV10", "program": "dft", "known_error": "On compounds with a large volume per atom in our tests, it missed measured formation enthalpies by 0.06 eV per atom and volumes by 1.7% on average. Its competing phases and elements may have used any of our builds. Put on one zero, their energies agreed within 0.13 meV per atom in nine of ten, but about one magnetic run in fifty ended in another state."}, "notes": ["A learned potential took the relaxation's first steps, and DFT finished it. No distortion of lower symmetry was looked for, except any that an order of spins or orbitals brings, so the crystal may be unstable against one.", "The values with spin–orbit coupling rest on a further run, with no atom moved and the spins started along c. All the others leave it out.", "The hull is built from a list of measured and predicted phases of these elements, in the same method. Most of those were relaxed by a learned potential and then loosely by DFT, which in a few left the potential's cell as it was.", "Without spin–orbit coupling, which lowers free atoms of Tl, Pb, Bi and Po, the cohesive energy is too high.", "The states at the Fermi level are averaged over about 0.1 eV.", "The formation energy is relative to bcc Ba, rhombohedral Bi and trigonal Se.", "Our list of phases has no other structure of this formula, so none was compared."], "caution": "Some of these results are doubtful; see the notes after them.", "structure": {"origin_choice": 2, "cell": {"a": 10.62, "c": 10.361}, "sites": [["Ba", "16h", 0, 0.0691, 0.1982], ["Bi", "4a", 0, 0.75, 0.125], ["Se", "8d", 0, 0, 0.5]], "relaxed_in": "r²SCAN+rVV10", "before_relaxation": {"source": "a calculated one from the Alexandria database", "space_group": "I4_1/amd", "origin_choice": 2, "cell": {"a": 10.743, "c": 10.513}, "sites": [["Ba", "16h", 0, 0.0683, 0.2004], ["Bi", "4a", 0, 0.75, 0.125], ["Se", "8d", 0, 0, 0.5]]}}, "values": {"formation_energy_eV_per_atom": -1.704, "energy_above_hull_meV_per_atom": 104, "cohesive_energy_eV_per_atom": 4.11, "band_gap_eV": 0.0, "states_at_fermi_level_per_eV_per_atom": 0.42, "unenhanced_sommerfeld_coefficient_mJ_per_K2_per_mol_of_atoms": 0.99, "density_g_per_cm3": 5.21, "volume_Å3_per_atom": 41.73, "magnetic_order": "ferromagnetic", "kind_of_order_is_decided_in_this_method": true, "net_moment_μB_per_formula_unit": 0.91, "formation_energy_with_spin_orbit_eV_per_atom": -1.698, "band_gap_with_spin_orbit_eV": 0.0, "states_at_fermi_level_with_spin_orbit_per_eV_per_atom": 0.42, "dimensions_of_bonding": 3, "is_polar": false, "nearest_neighbours_Å": {"Ba–Se": 3.21, "Ba–Bi": 3.47}, "neighbours": {"Ba": "3 Se (1 at 3.21 and 2 at 3.32 Å), 2 Bi at 3.47 and 3.86 Å and 1 Ba at 3.84 Å", "Bi": "8 Ba (4 at 3.47 and 4 at 3.86 Å)", "Se": "6 Ba (2 at 3.21 and 4 at 3.32 Å) [SeBa₆ octahedron, angles 71 to 109°]"}, "lowest_mixture_of_other_formulas": [{"formula": "BaSe", "space_group": "Fm-3m", "share_of_atoms": 0.571, "formation_energy_eV_per_atom": -2.395, "structure_is_from": "the Materials Project"}, {"formula": "Ba5Bi3", "space_group": "P6_3/mcm", "share_of_atoms": 0.381, "formation_energy_eV_per_atom": -1.155, "structure_is_from": "the Materials Project"}, {"formula": "Ba", "share_of_atoms": 0.048}], "energy_above_that_mixture_meV_per_atom": 104}, "notes_on_the_results": {"notes": ["Through its 3 Se, Ba shares edges with 3 Ba, and corners with 9 Ba (Ba–Se–Ba 91 to 180°). That count leaves out Bi.", "DFT often gives a metal weak moments that the real one lacks, so this one's may not be real."]}, "run_times": {"relaxation_and_ground_state": ["The learned potential PET-MAD, first guess at the structure, which DFT may not use (14 atoms): 11 s on 4 vCPUs (AMD EPYC).", "r²SCAN+rVV10 single point, 2 runs (14 atoms): 14 s (72 k-points, light settings) and 18 s (3×3×3 k-mesh, spin-polarised) on 4 vCPUs (AMD EPYC).", "r²SCAN+rVV10 single point, 7 runs (14 atoms, 72 k-points, spin-polarised, light settings): 9 to 37 s each on 16 vCPUs, summing to 2.9 min.", "r²SCAN+rVV10 relaxation, 4 runs (14 atoms): from 11 s (192 k-points, 3 steps) to 24 s (192 k-points, spin-polarised, 3 steps) on 16 vCPUs, summing to 72 s.", "r²SCAN+rVV10 single point with band energies, 2 runs (14 atoms, 192 k-points, spin-polarised): 17 s (bands at 3 k-points) and 38 s (bands at 59 k-points) on 16 vCPUs (AMD EPYC).", "r²SCAN+rVV10 single point with density of states (14 atoms, 32 k-points, 256-point k-mesh for the density of states, spin-polarised): 22 s on 16 vCPUs (AMD EPYC).", "r²SCAN+rVV10+SOC single point with density of states (14 atoms, 32 k-points, 256-point k-mesh for the density of states): 72 s on 16 vCPUs (Intel Xeon).", "Together these used 1.8 vCPU-hours."]}}